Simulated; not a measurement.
{"formula": "Rh3Cu5", "space_group": "Cmmm", "property": "relaxed structure and formation energy", "method": {"name": "r²SCAN", "program": "our DFT code", "known_error": "On alloys and other crystals with few anions or none in our tests, it missed measured formation enthalpies by 0.05 eV per atom and volumes by 1.5% on average. Its competing phases and elements may have used any of our builds. Put on one zero, their energies agreed within 0.13 meV per atom in nine of ten, but about one magnetic run in fifty ended in another state."}, "notes": ["A learned potential took the relaxation's first steps, and DFT finished it. No distortion of lower symmetry was looked for, except any that an order of spins or orbitals brings, so the crystal may be unstable against one.", "The hull is built from a list of measured and predicted phases of these elements, in the same method. Most of those were relaxed by a learned potential and then loosely by DFT, which in a few left the potential's cell as it was.", "In our tests the cohesive energies of 22 transition metals missed by 0.4 eV per atom on average, and a compound carries its elements' errors in proportion.", "The states at the Fermi level are averaged over about 0.1 eV.", "A label such as Rh1 counts that element's sites, in the structure's order.", "The formation energy is relative to fcc Rh and fcc Cu.", "The calculation leaves out spin–orbit coupling, which is strong on Rh, and can change or remove the moments, and with them the order and any gap.", "r²SCAN can give a metal moments that are too large, or that the real one lacks, and can choose the wrong order."], "caution": "Some of these results are doubtful; see the notes after them.", "values": {"formation_energy_eV_per_atom": 0.081, "energy_above_hull_meV_per_atom": 81, "cohesive_energy_eV_per_atom": 4.39, "band_gap_eV": 0.0, "states_at_fermi_level_per_eV_per_atom": 0.84, "unenhanced_sommerfeld_coefficient_mJ_per_K2_per_mol_of_atoms": 1.99, "density_g_per_cm3": 10.38, "volume_Å3_per_atom": 12.53, "magnetic_order": "ferromagnetic", "kind_of_order_is_decided_in_this_method": true, "net_moment_μB_per_formula_unit": 2.26, "dimensions_of_bonding": 3, "is_polar": false, "nearest_neighbours_Å": {"Cu–Cu": 2.57, "Rh–Cu": 2.57}, "neighbours": {"Rh1": "8 Cu (4 at 2.61 and 4 at 2.63 Å) and 4 Rh at 2.62 Å [cuboctahedron]", "Rh2": "10 Cu at 2.57 to 2.64 Å and 2 Rh at 2.62 Å [cuboctahedron]", "Cu1": "8 Cu (4 at 2.57 and 4 at 2.61 Å) and 4 Rh at 2.62 Å [cuboctahedron]", "Cu2": "6 Rh (4 at 2.60 and 2 at 2.61 Å) and 6 Cu (2 at 2.61 and 4 at 2.62 Å) [cuboctahedron]", "Cu3": "6 Cu (2 at 2.57 and 4 at 2.62 Å) and 6 Rh (2 at 2.57, 2 at 2.63 and 2 at 2.64 Å) [cuboctahedron]"}, "lowest_mixture_of_other_formulas": [{"formula": "Cu", "share_of_atoms": 0.625}, {"formula": "Rh", "share_of_atoms": 0.375}], "energy_above_that_mixture_meV_per_atom": 81}, "structure": {"cell": {"a": 7.322, "b": 7.418, "c": 3.69}, "sites": [["Rh", "2a", 0, 0, 0], ["Rh", "4j", 0, 0.25, 0.5], ["Cu", "2b", 0.5, 0, 0], ["Cu", "4e", 0.25, 0.25, 0], ["Cu", "4h", 0.2565, 0, 0.5]], "relaxed_in": "r²SCAN", "before_relaxation": {"source": "a calculated one from the Alexandria database", "space_group": "Cmmm", "cell": {"a": 7.419, "b": 7.532, "c": 3.727}, "sites": [["Rh", "2a", 0, 0, 0], ["Rh", "4j", 0, 0.25, 0.5], ["Cu", "2b", 0.5, 0, 0], ["Cu", "4e", 0.25, 0.25, 0], ["Cu", "4h", 0.2562, 0, 0.5]]}}, "repeats": [{"of": "relaxation and ground state", "report": ["VASP relaxed Rh₃Cu₅ again in r²SCAN, from our DFT code's structure but with its own starting spins, with VASP's own PAW files and energies of the elements. Our DFT code's values are in brackets.", "It has space group Cmmm, with a = 7.327 Å (7.322 Å), b = 7.409 Å (7.418 Å), c = 3.688 Å (3.690 Å), and no atom shifted by more than 0.001 Å within the cell.", "Formation energy: 0.080 eV per atom (0.081).", "Volume: 12.51 Å³ per atom (12.53).", "Gap: 0.00 eV (0.00).", "Net moment: 2.26 μB per formula unit (2.26).", "Largest site moment: 0.83 μB (0.82).", "Magnetism: ferromagnetic, with a net moment of 2.26 μB per formula unit (μ₀M = 0.263 T). The moments within atomic spheres, whose radii are about 0.4 of each atom's shortest bond and so grow with it, are Rh1 0.83, Rh2 0.55, Cu2 0.09, Cu3 0.09 μB.", "This is the lowest state found from 14 collinear starts. On the structure relaxed from parallel spins, rougher runs with fewer k-points give the states these energies in meV per Rh, by the share of pairs that are opposed: parallel, 0; half of Rh2–Rh2 at 3.65 Å, none of Rh1–Rh1 at 3.69 Å and none of Rh2–Rh2 at 3.72 Å (0.4 to 0.7 μB on Rh), +15.1; all of Rh2–Rh2 at 3.65 Å, none of Rh1–Rh1 at 3.69 Å and none of Rh2–Rh2 at 3.72 Å (0.3 to 0.5 μB on Rh), +19.1. With each relaxed and with the full k-points, the best other state of short period (all of Rh2–Rh2 at 3.65 Å, none of Rh1–Rh1 at 3.69 Å and none of Rh2–Rh2 at 3.72 Å) lies 24 meV per Rh higher. An order that turns over less often, as with two layers up and two down, or unevenly, as with one spin in four, lies closer to parallel spins, at +15.1 meV per Rh in the rougher runs, but isn't counted as the best other state. The list leaves out further states, from +20 up."], "run_times": {"this_calculation": ["The learned potential PET-OMat, finite-difference Hessian to precondition DFT's relaxation, 3 runs: from 8 s (16 atoms) to 15 s (8 atoms) on 4 vCPUs (AMD EPYC), summing to 36 s."]}}], "notes_on_the_results": {"notes": ["Another structure of this formula, one from Alexandria in space group R-3m, lies 29 meV per atom below the crystal. That structure has a formation energy of 0.051 eV per atom and 12.5 Å³ per atom, and is listed with 8 atoms in its primitive cell. On its own mesh of k-points, that structure's gap is zero in r²SCAN."]}, "run_times": {"relaxation_and_ground_state": ["The learned potential PET-MAD, first guess at the structure, which DFT may not use (8 atoms): 14 s on 4 vCPUs (AMD EPYC).", "Our DFT code, r²SCAN single point, 8 runs: from 15 s (8 atoms, 300 k-points, light settings) to 2.9 min (16 atoms, 150 k-points, spin-polarised, light settings) on 4 vCPUs (Intel Xeon), summing to 5.4 min.", "Our DFT code, r²SCAN single point, 7 runs (spin-polarised): from 12 s (8 atoms, 896 k-points) to 66 s (16 atoms, 160 k-points, light settings) on 16 vCPUs (Intel Xeon), summing to 3.9 min.", "Our DFT code, r²SCAN relaxation, 2 runs (spin-polarised): 19 s (8 atoms, 360 k-points, 7 steps) and 53 s (16 atoms, 448 k-points, 4 steps) on 16 vCPUs (Intel Xeon).", "Our DFT code, r²SCAN single point, 6 runs (16 atoms, spin-polarised, light settings): from 53 s (160 k-points) to 11 min (192 k-points) on 16 vCPUs (Intel Xeon), summing to 29 min.", "Our DFT code, r²SCAN single point with band energies (8 atoms, 896 k-points, bands at 347 k-points, spin-polarised): 82 s on 16 vCPUs (Intel Xeon).", "Together these used 9.8 vCPU-hours."]}}